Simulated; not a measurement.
{"formula": "CaScAgIn", "space_group": "F-43m", "property": "optical response and colour of a metal", "method": {"name": "r²SCAN", "program": "dft", "known_error": "In our tests on 21 metals, its reflectance near 633 nm missed the measured one by 4 percentage points in the median, but by 19 to 28 in copper, TiN and AuAl₂, and in an earlier test by 38 in VN."}, "notes": ["The spectrum is that of independent particles, without local fields or spin–orbit coupling. The free electrons' damping isn't calculated, but taken as 0.1 eV. The transitions between bands are smeared by 0.1 eV, and their lifetimes, which would smooth peaks and dips, are left out.", "A reflectance is a flat surface's at normal incidence, and the colour is that of its mirror reflection in daylight. They and ε are means over polarisations. The film is free-standing and has that mean ε, and the sunlight is AM1.5G. The sphere is far smaller than the wavelength, and a value for a range is a mean over photon energy. The dip is the lowest clear local minimum from 390 to 750 nm, and its place is only rough.", "r²SCAN puts the filled d bands of Ag too high, so any transitions from them begin too low, in a true metal by some tenths of an eV.", "The lowest plasmon is taken as the first energy at which ε₁ rises through zero with an ε₂ under 2, or under 5 if that zero is sharp. The strongest peak of energy loss can lie far higher. Over 8 eV ε₁ often grazes zero, so the plasmon can be many eV wide, and another zero could have counted. Its energy hasn't been tested against measurement."], "values": {"unscreened_plasma_energy_of_free_electrons_eV": 4.38, "lowest_plasmon_eV": 11.53, "interband_onset_eV": null, "reflectance_percent": {"450 nm": 40, "550 nm": 43, "633 nm": 46, "650 nm": 47}, "permittivity_at_633_nm": {"ε1": -0.9, "ε2": 12}, "dip_in_reflectance": {"wavelength_nm": 400, "reflectance_percent": 39}, "interband_ε2": {"0.5 eV": 59, "0.75 eV": 30, "1 eV": 14, "1.25 eV": 11, "1.5 eV": 11, "2 eV": 11, "3 eV": 9.6, "5 eV": 7.1}, "plasmonic_quality_−ε1/ε2_at_633_nm": 0.08, "colour_CIELAB": {"L*": 72, "a*": 3, "b*": 3, "C*": 4}, "sunlight_absorbed_by_an_opaque_piece_percent": 46, "daylight_through_a_10_nm_film_percent": 39, "absorption_of_a_small_sphere_in_water_um2_per_um3": {"400 to 700 nm": 22, "700 to 1350 nm": 10}, "mean_interband_ε2_from_800_to_2500_nm": 21}, "structure": {"cell": {"a": 7.233}, "sites": [["Ca", "4a", 0, 0, 0], ["Sc", "4b", 0.5, 0.5, 0.5], ["Ag", "4c", 0.25, 0.25, 0.25], ["In", "4d", 0.75, 0.75, 0.75]], "relaxed_in": "r²SCAN", "starting_structure": "a calculated one from the Alexandria database"}, "ground_state": {"method": "r²SCAN", "program": "dft", "energy_above_hull_meV_per_atom": 61, "magnetic_order": "none"}, "notes_on_the_results": {"notes": ["The mean ε₁ first rises through zero at 2.27 eV, but with an ε₂ of 10 that is too damped to count as a plasmon. The lowest zero that is sharp, or has little loss, is the plasmon at 11.53 eV.", "Up to 8 eV, the mean ε₂ of the transitions between bands has a local peak of 7.5 at 4.9 eV. It is already over 1 at 0.3 eV, the lowest energy that is looked at, so no onset is given. A clear window, in which it stays under 1 just above the plasmon, is looked for only where the plasmon lies under 5 eV.", "Between 0.5 and 5 eV, a small sphere of it in water absorbs with its most prominent peak at 4.28 eV, where its cross-section for each volume is 78 μm² per μm³ and ε is −1.9 + 5.5i. The sphere's plasmon needs ε₁ near −3.5 and a small ε₂."]}, "run_times": {"this_property": ["r²SCAN single point with independent-particle optics (4 atoms, 9×9×9 k-mesh, 65 bands, k·p interpolation between the k-points): 26 s on 4 vCPUs (AMD EPYC)."]}}